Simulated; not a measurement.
{"formula": "NiIrZn2", "space_group": "P4/mmm", "property": "Bader charges", "method": {"name": "r²SCAN, with Bader's analysis of the density", "program": "our DFT code", "known_error": "In our tests on over 100 crystals, our DFT code's and VASP's mean charges of an element differed by 0.01 e in the median, and by about 0.3 e at most, in perchlorates, where our DFT code's match a calculation with all the electrons."}, "notes": ["A Bader charge is not an oxidation state: in a salt it's usually smaller, and in an alloy it also counts how the atoms share the space.", "Our own script averages the atoms' charges, and gives any maximum of the density on a bond between two like atoms of a non-metal or metalloid to those atoms.", "Electrons between the atoms, as in an electride, count as an atom's unless the density has a maximum there.", "The values leave out spin–orbit coupling."], "caution": "The crystal's structure or ground state is in some doubt; see the notes after the results.", "structure": {"cell": {"a": 4.075, "c": 3.056}, "sites": [["Ni", "1a", 0, 0, 0], ["Ir", "1c", 0.5, 0.5, 0], ["Zn", "2e", 0, 0.5, 0.5]], "relaxed_in": "r²SCAN", "starting_structure": "a calculated one from the Alexandria database"}, "values": {"mean_charges_e": {"Ni": -0.06, "Ir": -0.85, "Zn": 0.45}, "mean_basin_volumes_Å3": {"Ni": 12.0, "Ir": 18.1, "Zn": 10.3}}, "ground_state": {"method": "r²SCAN", "program": "our DFT code", "energy_above_hull_meV_per_atom": 0, "magnetic_order": "none"}, "notes_on_the_results": {"notes": ["The remaining notes are on the crystal's structure and ground state.", "Learned potentials relaxed some other structures of this formula and put them higher, and DFT didn't calculate them, so one may still be lower."]}, "run_times": {"this_property": ["Our DFT code, r²SCAN single point with Bader charges (4 atoms, 3,840 k-points): 20 s on 4 vCPUs (AMD EPYC)."]}}